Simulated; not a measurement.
{"material": "amorphous Ga₁₃Te₆₉Se₁₈", "nominal_atomic_percent": {"Ga": 13.0, "Se": 18.0, "Te": 69.0}, "how_its_cells_were_made": "A learned potential (a NEP) cooled 6 melts of about 100 atoms (starting temperature 1200 K) at 0.7 K/ps, under 0.3 GPa, and another, PET-MAD, annealed them. VASP, in r²SCAN+rVV10 without spin, then relaxed each glass's atoms and volume at 0 K. The melts were cooled under a load, which was chosen to bring six trial glasses near their measured densities. So fast a quench leaves more disorder than a real glass has, and the composition may really crystallise or unmix.", "cell": "Number 2 of 6. One cell's values scatter about the glass's.", "atoms_in_the_cell": {"Ga": 14, "Se": 18, "Te": 70}, "structure": {"method": "A learned potential's quench, last relaxed in r²SCAN+rVV10 by our DFT code.", "cubic_cell_side_angstrom": 15.072, "positions_angstrom": {"Ga": [[0.99, 12.85, 1.83], [5.79, 1.57, 2.26], [12.02, 13.82, 4.63], [10.91, 12.78, 8.0], [9.68, 7.25, 1.63], [14.37, 7.47, 14.03], [13.33, 0.25, 7.78], [12.67, 14.16, 0.74], [14.96, 0.94, 4.34], [9.29, 4.74, 11.54], [3.45, 14.35, 4.54], [6.48, 3.91, 9.42], [11.89, 5.04, 14.25], [8.78, 3.37, 0.35]], "Se": [[7.96, 0.08, 9.36], [14.17, 14.2, 5.69], [0.02, 1.42, 8.86], [5.73, 0.12, 4.19], [8.43, 9.09, 2.56], [11.63, 4.77, 11.91], [13.73, 12.22, 1.75], [14.26, 7.7, 11.6], [8.11, 1.49, 1.68], [1.8, 12.92, 14.61], [8.84, 4.23, 9.21], [14.23, 5.24, 14.77], [1.7, 14.97, 2.91], [12.86, 13.41, 9.1], [13.36, 2.07, 2.95], [11.61, 0.19, 2.71], [11.1, 3.41, 0.67], [10.61, 7.36, 14.45]], "Te": [[9.99, 14.49, 6.2], [1.97, 12.56, 7.81], [10.66, 6.01, 5.22], [5.24, 12.09, 1.8], [0.06, 5.29, 8.24], [2.36, 2.69, 0.08], [9.7, 3.74, 3.79], [2.3, 6.68, 5.48], [1.24, 8.97, 14.99], [5.79, 4.6, 5.04], [6.11, 9.99, 11.65], [9.39, 11.25, 1.37], [6.8, 12.83, 14.35], [5.36, 8.49, 6.4], [11.96, 11.23, 4.18], [2.77, 2.72, 10.96], [5.83, 13.41, 6.99], [7.64, 10.39, 8.69], [7.63, 3.48, 13.11], [11.91, 7.34, 3.09], [4.05, 0.37, 0.52], [3.95, 11.76, 4.6], [0.41, 4.16, 3.11], [13.51, 9.46, 7.66], [7.89, 2.95, 5.75], [1.9, 9.09, 6.8], [14.11, 1.08, 14.94], [5.52, 0.58, 13.29], [2.87, 6.89, 1.15], [9.3, 12.1, 10.06], [14.93, 11.54, 13.62], [10.2, 7.88, 9.69], [8.24, 7.7, 5.31], [6.48, 6.17, 14.4], [10.94, 13.15, 14.11], [5.17, 8.4, 0.6], [7.05, 6.65, 7.66], [14.81, 10.01, 5.22], [5.42, 6.02, 10.7], [5.75, 1.33, 10.06], [10.02, 0.93, 10.64], [2.91, 6.5, 9.52], [2.74, 0.02, 6.99], [3.54, 9.23, 12.87], [4.36, 3.68, 2.76], [13.44, 2.56, 10.52], [8.35, 7.24, 11.72], [0.5, 5.6, 10.99], [5.36, 12.77, 11.96], [11.41, 1.84, 7.0], [7.55, 13.12, 2.89], [12.5, 4.36, 8.42], [3.68, 4.11, 13.31], [4.33, 7.67, 3.73], [14.44, 0.22, 12.33], [2.12, 9.68, 10.47], [2.2, 0.33, 12.16], [1.05, 2.93, 5.54], [11.34, 10.03, 10.79], [9.62, 0.41, 13.3], [12.49, 8.96, 0.11], [14.9, 6.85, 4.03], [5.12, 2.85, 7.44], [7.88, 10.26, 13.98], [7.77, 5.43, 1.78], [7.68, 11.52, 6.05], [4.46, 11.67, 8.8], [0.68, 12.02, 11.02], [11.02, 10.4, 6.71], [2.08, 10.69, 2.85]]}}, "density": {"method": "The volume that VASP's r²SCAN+rVV10 gave after the learned potential's quench.", "known_error": "It was about 4% under the measured density in 32 chalcogenide glasses and films.", "g_per_cm3": 5.49}, "thermal_conductivity": {"method": "Calculated by the harmonic theory of Allen and Feldman, in r²SCAN+rVV10 without spin, by our plane-wave PAW DFT code. That relaxed the cell's atoms again at its volume, to 0.003 eV/Å, and found its force constants by perturbation theory, at 420 eV and Γ. They were interpolated to 4×4×4 wavevectors, with the long-ranged forces of the Born charges. A mode's diffusivity sums its couplings to the others by the heat flux, and we gave that sum's delta function a Gaussian's standard deviation of 0.28 meV, which is four spacings of the lower half of the modes. The modes have Bose–Einstein statistics, and the structure is frozen at every temperature. Anharmonicity, the long free paths of sound waves, any electrons' heat and a film's interfaces are left out.", "known_error": "It usually reads low, and it failed its check on changes. For about 35 chalcogenide glasses and films at room temperature, it gave a median of about 0.75 of the measured value, and 0.6 to 1.15 for eight in ten. Most bulk selenides read about 0.7, as did Ge₂Sb₂Te₅, the best-measured film, while one laboratory's films and two Te-rich glasses mostly read high. It followed the changes among bulk Ge–Ga–Se glasses, but among like tellurides it did worse than assuming none. Other temperatures are unchecked, and many such glasses soften or crystallise below 600 K.", "at_300_k_w_per_m_k": 0.141, "along_x_y_and_z_at_300_k_w_per_m_k": [0.149, 0.131, 0.143], "by_temperature_w_per_m_k": {"100 K": 0.133, "150 K": 0.138, "200 K": 0.14, "250 K": 0.141, "300 K": 0.141, "400 K": 0.142, "500 K": 0.142, "600 K": 0.142}}, "dielectric_response": {"method": "Perturbation theory in r²SCAN+rVV10 by our DFT code, on one shifted k-point, with the ions' part from the harmonic modes at Γ. One soft mode can dominate that part in a cell.", "known_error": "These weren't checked against measurements, and defect levels in a quenched cell's gap can inflate them. In 99 chalcogenide cells the electronic constant was a median 6% above that of a method in VASP, and the static one 9%. In this cell, the program warned that the k-points may be too few for this response.", "electronic_dielectric_constant": 16.8, "static_dielectric_constant": 39.2, "mean_born_charges_e": {"Ga": 2.71, "Se": -1.95, "Te": -0.04}}, "run_times": ["r²SCAN+rVV10 relaxation, perturbation theory with a field and Allen–Feldman sums in our DFT code (102 atoms): 7,904 s on 16 vCPUs (AMD EPYC)."]}